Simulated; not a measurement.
{"formula": "SrPdCuSbAs", "space_group": "P4/nmm", "property": "relaxed structure and formation energy", "method": {"name": "r²SCAN", "program": "dft", "known_error": "On compounds other than oxides and halides in our tests, it missed measured formation enthalpies by 0.06 eV per atom and volumes by 1.6% on average. Its competing phases and elements may have used any of our builds. Put on one zero, their energies agreed within 0.13 meV per atom in nine of ten, but about one magnetic run in fifty ended in another state."}, "notes": ["A learned potential took the relaxation's first steps, and DFT finished it. No distortion of lower symmetry was looked for, except any that an order of spins or orbitals brings, so the crystal may be unstable against one.", "The values with spin–orbit coupling rest on a further run, with no atom moved. All the others leave it out.", "The hull is built from a list of measured and predicted phases of these elements, in the same method. Most of those were relaxed by a learned potential and then loosely by DFT, which in a few left the potential's cell as it was.", "In our tests the cohesive energies of 22 transition metals missed by 0.4 eV per atom on average, and a compound carries its elements' errors in proportion.", "The states at the Fermi level are averaged over about 0.1 eV.", "Our list of phases has no other structure of this formula, so none was compared."], "structure": {"origin_choice": 2, "cell": {"a": 4.515, "c": 10.458}, "sites": [["Sr", "2c", 0.25, 0.25, 0.262], ["Pd", "2c", 0.25, 0.25, 0.6097], ["Cu", "2a", 0.75, 0.25, 0], ["Sb", "2c", 0.25, 0.25, 0.8659], ["As", "2b", 0.75, 0.25, 0.5]], "relaxed_in": "r²SCAN", "before_relaxation": {"source": "a calculated one from the Open Quantum Materials Database", "space_group": "P4/nmm", "origin_choice": 2, "cell": {"a": 4.516, "c": 10.59}, "sites": [["Sr", "2c", 0.25, 0.25, 0.2607], ["Pd", "2c", 0.25, 0.25, 0.6133], ["Cu", "2a", 0.75, 0.25, 0], ["Sb", "2c", 0.25, 0.25, 0.8662], ["As", "2b", 0.75, 0.25, 0.5]]}}, "values": {"formation_energy_eV_per_atom": -0.693, "energy_above_hull_meV_per_atom": 45, "cohesive_energy_eV_per_atom": 3.73, "band_gap_eV": 0.0, "states_at_fermi_level_per_eV_per_atom": 0.28, "unenhanced_sommerfeld_coefficient_mJ_per_K2_per_mol_of_atoms": 0.66, "density_g_per_cm3": 7.08, "volume_Å3_per_atom": 21.31, "magnetic_order": "none", "formation_energy_with_spin_orbit_eV_per_atom": -0.692, "band_gap_with_spin_orbit_eV": 0.0, "states_at_fermi_level_with_spin_orbit_per_eV_per_atom": 0.28, "dimensions_of_bonding": 3, "is_polar": false, "nearest_neighbours_Å": {"Pd–As": 2.53, "Cu–Sb": 2.66, "Sr–As": 3.36}, "neighbours": {"Sr": "4 As at 3.36 Å, 4 Sb at 3.46 Å and 4 Pd at 3.46 Å [1 more Sb at 4.14 Å]", "Pd": "4 As at 2.53 Å and 1 Sb at 2.68 Å [PdAs₄, all to one side, with angles of 78 and 126°]", "Cu": "4 Sb at 2.66 Å and 4 Cu at 3.19 Å", "Sb": "4 Cu at 2.66 Å, 1 Pd at 2.68 Å and 4 Sr at 3.46 Å [1 more Sr at 4.14 Å]", "As": "4 Pd at 2.53 Å and 4 Sr at 3.36 Å [distorted AsPd₄Sr₄ triangular dodecahedron]"}, "shortest_distances_of_other_pairs_Å": {"Sr–Cu": 3.55, "Pd–Pd": 3.93}, "lowest_mixture_of_other_formulas": [{"formula": "SrCuAs", "space_group": "P6_3/mmc", "share_of_atoms": 0.6, "formation_energy_eV_per_atom": -0.944, "structure_is_from": "the Materials Project"}, {"formula": "PdSb", "space_group": "P6_3/mmc", "share_of_atoms": 0.4, "formation_energy_eV_per_atom": -0.429, "structure_is_from": "the Materials Project"}], "energy_above_that_mixture_meV_per_atom": 45}, "notes_on_the_results": {"notes": ["Through its 4 As, Sr shares a face with 1 Pd, edges with 4 Sr and 4 Pd, and corners with 4 Sr (Sr–As–Sr 84°) and 4 Pd. Through its 4 As, Pd shares a face with 1 Sr, edges with 4 Sr and 4 Pd, and corners with 4 Sr and 4 Pd (Pd–As–Pd 126°). That count leaves out Cu and Sb.", "The formation energy is relative to fcc Sr (ferromagnetic in r²SCAN, unlike the real metal; the moments lower that metal by about 8 meV per Sr atom), fcc Pd (ferromagnetic in r²SCAN, unlike the real metal; the moments lower that metal by about 10 meV per Pd atom), fcc Cu, rhombohedral Sb and black As (not its usual form).", "No lower state came from starting with parallel or opposed spins."]}, "run_times": {"relaxation_and_ground_state": ["The learned potential PET-MAD, first guess at the structure, which DFT may not use (10 atoms): 11 s on 4 vCPUs (AMD EPYC).", "r²SCAN single point, 9 runs: from 14 s (10 atoms, 144 k-points, light settings) to 56 s (20 atoms, 72 k-points, spin-polarised, light settings) on 4 vCPUs (Intel Xeon), summing to 4.7 min.", "r²SCAN single point, 2 runs (20 atoms, 72 k-points, spin-polarised, light settings): 16 to 20 s each on 16 vCPUs.", "r²SCAN relaxation (10 atoms, 192 k-points, 6 steps): 7 s on 16 vCPUs (AMD EPYC).", "r²SCAN single point with band energies (10 atoms, 216 k-points, bands at 121 k-points): 9 s on 16 vCPUs (AMD EPYC).", "r²SCAN single point with density of states (10 atoms, 147 k-points, 1,176-point k-mesh for the density of states): 12 s on 16 vCPUs (Intel Xeon).", "r²SCAN+SOC single point with density of states (10 atoms, 147 k-points, 1,176-point k-mesh for the density of states): 44 s on 16 vCPUs (Intel Xeon).", "Together these used 48 vCPU-minutes."]}}